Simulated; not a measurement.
{"formula": "C10H14CrN2NaO8", "space_group": "C2/c", "property": "effective masses", "method": {"name": "r²SCAN+rVV10 without spin–orbit coupling or phonons, as the bare bands' conductivity masses, averaged over each edge's carriers at 300 K", "program": "The DFT code and BoltzTraP2 26.3.1"}, "notes": ["The layers lie in the bc plane.", "A carrier's mass is the harmonic mean over directions.", "The distance to the next band is the least at one k-point, among the states within 0.1 eV of the edge.", "A density-of-states mass is that of one band with both spins which would hold as many carriers.", "The moments are held in their order, which a real crystal may have lost at 300 K. Another order, even of nearly the same energy, can halve or double a heavy mass.", "Values are capped at 50 mₑ. A heavier mass is only rough, and the interpolation's noise can make it far too light.", "Coordinates of k are in the reciprocal axes of the conventional cell.", "The remaining notes are on the crystal's structure and ground state.", "Without a U, the gap in r²SCAN+rVV10 of a compound with moments on an open d shell can be several times too narrow.", "r²SCAN+rVV10 can choose the wrong magnetic order, or give one to a crystal that really has none."], "caution": "Some of these results are doubtful; see the notes after them.", "structure": {"cell": {"a": 16.426, "b": 6.09, "c": 13.569, "beta": 113.23}, "sites": [["Na", "4e", 0, 0.4761, 0.25], ["Cr", "4a", 0, 0, 0], ["C", "8f", 0.108, 0.2009, 0.6894], ["C", "8f", 0.1134, 0.1531, 0.4096], ["C", "8f", 0.1456, 0.3169, 0.096], ["C", "8f", 0.166, 0.0292, 0.9835], ["C", "8f", 0.1739, 0.0604, 0.6645], ["O", "8f", 0.0274, 0.2064, 0.6191], ["O", "8f", 0.0404, 0.2099, 0.4177], ["O", "8f", 0.1335, 0.308, 0.7732], ["O", "8f", 0.1391, 0.2342, 0.3439], ["N", "8f", 0.1326, 0.0808, 0.0676], ["H", "8f", 0.1042, 0.4142, 0.0269], ["H", "8f", 0.1264, 0.3475, 0.1628], ["H", "8f", 0.157, 0.173, 0.9321], ["H", "8f", 0.2084, 0.0431, 0.2339], ["H", "8f", 0.2154, 0.359, 0.1197], ["H", "8f", 0.2366, 0.0115, 0.5193], ["H", "8f", 0.2239, 0.1672, 0.655]], "relaxed_in": "r²SCAN+rVV10", "starting_structure": "a measured one from the Crystallography Open Database"}, "values": {"electron_mass_mₑ": 27, "electron_masses_by_direction_mₑ": {"at 6° from a": 12, "at 6° from the normal to the ab plane": "over 50", "along b": "over 50"}, "electron_mass_within_layers_mₑ": 43, "electron_density_of_states_mass_mₑ": 10, "effective_density_of_conduction_states_at_300_K_per_cm3": 8.4e+20, "conduction_bottom_at": "zone-boundary point k = (1, 0, 0)", "distance_to_the_next_conduction_band_of_its_spin_eV": 0.0, "distance_to_the_conduction_bottom_of_the_other_spin_eV": 0.07, "hole_mass_mₑ": "over 50", "hole_masses_by_direction_mₑ": {"along b": "over 50", "at 7° from [10−1]": "over 50", "at 5° from [101]": "over 50"}, "hole_mass_within_layers_mₑ": "over 50", "hole_density_of_states_mass_mₑ": 15, "effective_density_of_valence_states_at_300_K_per_cm3": 1.4e+21, "valence_top_at": "zone-boundary point k = (0.5, 0.5, 0)", "distance_to_the_next_valence_band_of_its_spin_eV": 0.0, "distance_to_the_valence_top_of_the_other_spin_eV": 0.92}, "ground_state": {"method": "r²SCAN+rVV10", "program": "dft", "energy_above_hull_meV_per_atom": 155, "magnetic_order": "ferromagnetic", "kind_of_order_is_decided_in_this_method": false}, "notes_on_the_results": {"notes": ["Electrons, whose edge lies at the zone-boundary point k = (1, 0, 0): 12.3 mₑ at 6° from a, 60 at 6° from the normal to the ab plane and 71 along b, with a harmonic mean of 26.7. Within the layers the mass runs from 30.7 mₑ along c to 71 along b, with a harmonic mean of 42.8, or 38.1 with the heavier counted as 50. Their density-of-states mass, that of one band with both spins which would hold as many carriers as all their valleys do, is 10.4 mₑ. At the edge's own wavevector, the next band of its spin lies 0.04 eV higher. Among the states within 0.1 eV of the edge, that vertical distance falls to zero. The other spin's edge lies about 0.07 eV higher.", "Holes, whose edge lies at the zone-boundary point k = (0.5, 0.5, 0): 69 mₑ along b, 200 at 7° from [10−1] and 380 at 5° from [101], with a harmonic mean of 140. Within the layers the mass runs from 69 mₑ along b to 220 along c, with a harmonic mean of 110. Their density-of-states mass, that of one band with both spins which would hold as many carriers as all their valleys do, is 14.7 mₑ. At the edge's own wavevector, the next band of its spin lies 0.03 eV lower. Among the states within 0.1 eV of the edge, that vertical distance falls to zero. The other spin's edge lies about 0.92 eV lower.", "HSE06 puts the conduction bottom at Γ, so the electrons' masses may differ from these.", "The interpolation failed our checks on a uniform k-mesh of 120 points, so these masses are from one of 240, with any finer points near the band edges.", "The remaining notes are on the crystal's structure and ground state.", "Its volume ends 6% smaller than in the measured structure from which it began. The calculation leaves out thermal and zero-point expansion.", "The magnetic order is undecided, since the lowest states are too close to rank with confidence."], "on_the_method": {"known_error": "We have no test on magnets or on bands as narrow as its electrons' and holes', whose masses depend strongly on the functional, and whose real carriers often hop as small polarons."}}, "run_times": {"this_property": ["r²SCAN+rVV10 single point with band energies, 11 runs (72 atoms, 72 k-points, spin-polarised): from 29 s (bands at 1 k-point) to 3.1 min (bands at 320 k-points) on 16 vCPUs (AMD EPYC), summing to 20 min.", "BoltzTraP2, band interpolation and Boltzmann transport, 2 runs (72 atoms, 13 bands): 6 s (91 irreducible k-points) and 8 s (553 irreducible k-points) on 4 vCPUs (AMD EPYC).", "Together these used 5.2 vCPU-hours."]}}